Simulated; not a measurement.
{"formula": "CoGa", "space_group": "Pm-3m", "property": "magnetic ground state among collinear orders", "method": {"name": "r²SCAN", "program": "dft", "known_error": "On metals of V to Ni other than oxides and halides in our tests, it told rightly whether a magnet has a net moment or is an antiferromagnet in 82 of 96, made strong magnets' net moments 14% too large on average, and gave moments to 13 of 22 that have no magnetic order."}, "notes": ["The moments are spins alone, and a site's is that within a sphere whose radius is about 0.4 of its atom's shortest bond.", "r²SCAN can give a metal moments that are too large, or that the real one lacks, and can choose the wrong order."], "caution": "Some of these results are doubtful; see the notes after them.", "values": {"magnetic_order": "antiferromagnetic", "kind_of_order_is_decided_in_this_method": true, "net_moment_μB_per_formula_unit": 0.0, "site_moments_μB": {"Co": [0.72, -0.72]}, "list_of_orders": [{"order": "the ground state's order (spins opposed in 1/3 of the Co–Co pairs at 2.85 Å)", "energy_meV_per_magnetic_atom": -33}, {"order": "spins opposed in 2/3 of the Co–Co pairs at 2.85 Å", "energy_meV_per_magnetic_atom": -21}, {"order": "parallel spins (0.5 μB on Co)", "energy_meV_per_magnetic_atom": 0}, {"order": "no moments", "energy_meV_per_magnetic_atom": 18.9}]}, "structure": {"cell": {"a": 2.856}, "sites": [["Co", "1a", 0, 0, 0], ["Ga", "1b", 0.5, 0.5, 0.5]], "relaxed_in": "r²SCAN", "starting_structure": "a measured one from the Crystallography Open Database"}, "ground_state": {"method": "r²SCAN", "program": "dft", "energy_above_hull_meV_per_atom": 0}, "notes_on_the_results": {"notes": ["By their coarse meshes of k-points, the list's energies can be several meV off.", "Spins are opposed in 1/3 of the Co–Co pairs at 2.86 Å and in 2/3 at 4.04 Å. The spins form alternating (100) layers, 2.9 Å apart.", "This is the lowest state found from six collinear starts. The list's distances and energies, per Co, are from rougher runs with fewer k-points, on the structure relaxed from parallel spins. With the two compared states relaxed and with the full k-points, this state lies 39 meV per Co below parallel spins. The list leaves out further states, from +22 up.", "In its magnetic order, a distortion strains the crystal by up to 1.9%, which is averaged out in the structure that is given."]}}